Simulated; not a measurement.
{"formula": "Tl2PbCu(NO2)6", "space_group": "Fmmm", "property": "orbital make-up of the electronic states", "method": {"name": "r²SCAN+U (U = 3 eV on Cu), with Löwdin's projections of the states", "program": "our DFT code", "known_error": "In our tests on eleven compounds of Cr to Ni, VASP's U, which acts on other orbitals than our DFT code's, gave the d states 1 to 9 points more of the valence edge, in one made the lowest empty state another band's, and moved the d states' centre up by up to 0.4 eV and the anion's p down by up to 0.6 in the five where those were compared, while another choice of orbitals often changes a share by 10 to 60% of itself."}, "notes": ["Our DFT code projects the states on free atoms' orbitals, made orthogonal by Löwdin's method, and our own script averages over energy, so counts and shares are approximate.", "A shell's centre is the mean energy of the middle 80% of its filled states, over all its element's atoms, and its marks are the means around their 10% and 90% points. Its count includes its share of the bonds, so a formally empty shell has one too.", "What a shell has below the lowest energy that is counted, as in the 2s bands of N, O and F, is left out, so its count can be short.", "Energies are from the valence-band top, and states are counted down to −12 eV, or −17 for Tl 6s and Pb 6s. A shell may have gaps between its marks, so its centre is a mean and needn't be a level. Weight in a distant band can pull a mark far out, and the centre too.", "The U lowers the filled states of the shell that it acts on and raises the empty ones, so these figures depend on its size.", "The shares of the highest filled and the lowest empty state are means over any states that are degenerate with them. Those within 0.3 eV can differ, since a flatter band nearby can outweigh that state.", "The rest of the states lies in shells that aren't named, such as most elements' outer s, or in no orbital, as between the atoms. Most metals' empty p shells aren't projected on, so their neighbours' counts and shares take in part of that weight.", "These states are calculated without spin–orbit coupling, which would split Pb 6p and Tl 6p.", "The remaining notes are on the crystal's structure and ground state.", "In our tests on ten oxides and oxychlorides of divalent Cu, the gap in r²SCAN with a U missed measured ones by 0.4 eV on average, and was from 1.0 too narrow to 0.4 too wide.", "r²SCAN+U can choose the wrong magnetic order, or give one to a crystal that really has none.", "Where Cu is beyond divalent, the gap and the moments can be false: r²SCAN with a U gave both to LaCuO₃, whose films are paramagnetic metals (Wang et al., arXiv:2504.07369, 2025).", "With a U, an order of the d orbitals can distort a crystal far more than it really does."], "caution": "The crystal's structure or ground state is in some doubt; see the notes after the results.", "values": {"filled_shells": {"Tl 6s": {"electrons_per_atom": 1.9, "centre_eV": -4.07, "lower_mark_eV": -5.9, "upper_mark_eV": -2.3}, "Tl 6p": {"electrons_per_atom": 0.4, "centre_eV": -5.79, "lower_mark_eV": -9.4, "upper_mark_eV": -2.5}, "Pb 6s": {"electrons_per_atom": 2.0, "centre_eV": -6.14, "lower_mark_eV": -9.0, "upper_mark_eV": -1.3}, "Pb 6p": {"electrons_per_atom": 1.0, "centre_eV": -3.08, "lower_mark_eV": -9.7, "upper_mark_eV": -1.0}, "Cu 3d": {"electrons_per_atom": 9.3, "centre_eV": -4.04, "lower_mark_eV": -5.8, "upper_mark_eV": -2.6}, "N 2p": {"electrons_per_atom": 2.5, "centre_eV": -7.67, "lower_mark_eV": -9.0, "upper_mark_eV": -2.9}, "O 2p": {"electrons_per_atom": 4.3, "centre_eV": -4.84, "lower_mark_eV": -8.9, "upper_mark_eV": -1.8}}, "shares_within_0.3_eV_of_the_valence_band_top_percent": {"O 2p": 46, "N 2p": 18, "Cu 3d": 13, "Pb 6s": 5, "Pb 6p": 1, "Tl 6p": 1, "the rest": 16}, "shares_within_0.3_eV_of_the_conduction_band_bottom_percent": {"Cu 3d": 48, "O 2p": 17, "N 2p": 15, "Pb 6p": 3, "Tl 6p": 1, "Pb 6s": 1, "the rest": 15}, "shares_of_the_highest_filled_state_percent": {"O 2p": 48, "N 2p": 16, "Cu 3d": 11, "Pb 6s": 8, "Tl 6p": 1, "the rest": 16}, "shares_of_the_lowest_empty_state_percent": {"Cu 3d": 49, "O 2p": 16, "N 2p": 16, "Pb 6p": 4, "the rest": 15}}, "structure": {"cell": {"a": 10.523, "b": 10.56, "c": 11.066}, "sites": [["Tl", "8f", 0.25, 0.25, 0.25], ["Pb", "4a", 0, 0, 0], ["Cu", "4b", 0, 0, 0.5], ["N", "8g", 0.3056, 0, 0], ["N", "8h", 0, 0.3052, 0], ["N", "8i", 0, 0, 0.2897], ["O", "16m", 0, 0.1007, 0.2302], ["O", "16n", 0.2452, 0, 0.0963], ["O", "16o", 0.1013, 0.245, 0]], "relaxed_in": "r²SCAN+U (U = 3 eV on Cu)", "starting_structure": "a measured one from the Crystallography Open Database"}, "ground_state": {"method": "r²SCAN+U", "program": "our DFT code", "energy_above_hull_meV_per_atom": 128, "magnetic_order": "antiferromagnetic"}, "notes_on_the_results": {"notes": ["The remaining notes are on the crystal's structure and ground state.", "The crystal's relaxation began in space group Fm-3 with 22 atoms in the primitive cell, and didn't keep that symmetry.", "The electrons with a U may settle in several states, and this is the lowest that a search found in this cell.", "The ground state's band edges weren't searched for again with spin–orbit coupling, so its gap with that may be too wide."]}, "run_times": {"this_property": ["Our DFT code, r²SCAN+U single point with density of states (44 atoms, 75 k-points, 405-point k-mesh for the density of states, spin-polarised): 4.7 min on 16 vCPUs (AMD EPYC)."]}}